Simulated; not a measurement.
{"material": "Hf3AlN", "space_group": "Cmcm (63)", "method": "Plane-wave PAW DFT in our DFT code, on a perfect, fully ordered crystal, which may really be disordered, or stable only at another pressure or temperature. The main method, r²SCAN, relaxed it at 0 K within its space group, and searched its primitive cell for a lower electronic or magnetic state. Its Fermi surface is in r²SCAN, PBEsol, LAK (the meta-GGA of Lebeda, Aschebrock and Kümmel), HSE06 and r²SCAN with spin–orbit coupling, all from that structure and any moments, with no further search. Spin–orbit coupling is left out unless it's named. The interpolated bands were cut into sheets at a row of energies, for a thermal mean at 295 K, and Chambers's formula was summed over the electrons' semiclassical orbits on them, without magnetic breakdown. Except in any section on phonons, the scattering isn't calculated. Every state is assumed to have either the same mean free path λ or the same relaxation time, whose size then cancels from the weak-field Hall coefficient. In r²SCAN with spin–orbit coupling the sheets are the program's coarser ones, since the run with the usual ones failed. The Hall tensors for assumed scattering in r²SCAN with spin–orbit coupling, at 295 K, and any bands' parts of them, come instead from further runs, in which our own code summed the weak-field limit of Chambers's formula over the sheets' triangles, with no orbits. Those sheets were cut at the usual accuracy, though in r²SCAN with spin–orbit coupling without the program's optional refinement.", "definitions": "The Hall tensor R is that of E = (R B) × J, and is negative for electrons. Its mean is a third of its trace. The Hall density is 1/|eR|, from that mean, and counts the carriers only for a single round pocket. ρλ is the resistivity times an equal path, and its mean is that of the mean conductivity. The Hall mobility is the size of the mean R over the mean resistivity, so in an anisotropic metal it mixes directions. It's left out where the anisotropy is extreme, or puts it above the mobility for every choice of axes. The ballistic conductance is per area of the named plane. x lies along a, y in the plane of a and b, and z at right angles to both.", "tests": "Our tests, as shares of a Hall tensor's largest component (or of 0.5e-10 m³/C, if that is more), for assumed scattering: in the main method, finer meshes and sheets moved about 4,000 metals' tensors at 0 K by a median 0.3%, about one in 100 by over 10%, and the worst by 56%. Our own sum over the triangles stands in for the orbits where the usual sheets failed, where ρλ differs over tenfold between directions, or where the tensors at 0 and 295 K lie very far apart. In PBEsol, VASP with BoltzTraP2 repeated 131 cells of up to 8 atoms within a median 2.5% for equal paths and 5% for equal times, though a tenth were over about 20% off, and the worst 73%. The finer settings moved the mean transverse magnetoresistance at 100 T nm by a median 0.3% of itself and up to 20%, where it's over 0.001%. HSE06's k-mesh is twice as coarse as the others', and neither it nor the phonons' meshes were tested.", "lab_check": "Our Hall coefficients missed their lab check, which was fixed beforehand for equal paths. In 15 nonmagnetic compounds at room temperature, two of them silicides and none an aluminide, the main method's differed from the measured ones by a median 59%, with one sign wrong, and 5 of 14 elements' signs were wrong too. For equal times the compounds' differed by 57%, with no sign wrong. With the phonons' own scattering they differed by 39%, with no sign wrong, in the 14 that gave a value. Most of the measurements are of films or were read off figures, and three doubtful ones were left out. Other studies of three of our worst misses, which we looked for only afterwards, differ from those used by up to tenfold and lie nearer to ours, so these figures may overstate our errors up to twofold.", "doubts": ["Some of these results are doubtful; see the notes after them."], "with_the_phonons'_scattering": "Its phonons weren't calculated, so its stability is unchecked too.", "Hall_coefficient_at_295_K_for_assumed_scattering_1e-10_m3_C": {"r²SCAN": {"equal_mean_free_paths": {"field along a": 14.6, "field along b": 0.964, "field along c": -1.91, "mean": 4.53}, "equal_relaxation_times": {"field along a": 15.0, "field along b": 0.681, "field along c": -2.47, "mean": 4.39}}, "PBEsol": {"equal_mean_free_paths": {"field along a": 11.3, "field along b": 0.951, "field along c": -3.15, "mean": 3.02}, "equal_relaxation_times": {"field along a": 11.2, "field along b": 0.692, "field along c": -3.0, "mean": 2.96}}, "LAK": {"equal_mean_free_paths": {"field along a": 15.6, "field along b": 0.817, "field along c": -1.44, "mean": 4.99}, "equal_relaxation_times": {"field along a": 16.9, "field along b": 0.594, "field along c": -1.99, "mean": 5.17}}, "HSE06": {"equal_mean_free_paths": {"field along a": 17.5, "field along b": 0.947, "field along c": -2.17, "mean": 5.44}, "equal_relaxation_times": {"field along a": 17.1, "field along b": 0.577, "field along c": -2.63, "mean": 5.02}}, "r²SCAN with spin–orbit coupling": {"equal_mean_free_paths": {"field along a": 16.0, "field along b": 1.12, "field along c": -1.73, "mean": 5.14}, "equal_relaxation_times": {"field along a": 13.1, "field along b": 0.811, "field along c": -2.26, "mean": 3.87}}}, "its_mean_for_equal_paths": {"sign": "All 5 methods with a value have it positive, though they share that assumption.", "range_across_methods_1e-10_m3_C": 2.42, "as_percent_of_their_mean_size": 52.0}, "from_that_mean": {"r²SCAN": {"sign": "as of holes", "Hall_density_1e22_per_cm3": 1.38, "Hall_density_per_atom": 0.229, "Hall_mobility_for_each_nm_of_path_cm2_V_s": 2.94}, "PBEsol": {"sign": "as of holes", "Hall_density_1e22_per_cm3": 2.07, "Hall_density_per_atom": 0.343, "Hall_mobility_for_each_nm_of_path_cm2_V_s": 1.99}, "LAK": {"sign": "as of holes", "Hall_density_1e22_per_cm3": 1.25, "Hall_density_per_atom": 0.208, "Hall_mobility_for_each_nm_of_path_cm2_V_s": 3.23}, "HSE06": {"sign": "as of holes", "Hall_density_1e22_per_cm3": 1.15, "Hall_density_per_atom": 0.191, "Hall_mobility_for_each_nm_of_path_cm2_V_s": 3.46}, "r²SCAN with spin–orbit coupling": {"sign": "as of holes", "Hall_density_1e22_per_cm3": 1.22, "Hall_density_per_atom": 0.202, "Hall_mobility_for_each_nm_of_path_cm2_V_s": 3.24}}, "by_band_in_r²SCAN_for_equal_paths": {"about": "The bands near the Fermi level, upwards in energy, but for those with next to no part. Two that a screw axis sticks together on a face of the zone count as one.", "bands": [{"percent_of_the_conductivity": 18.9, "part_of_the_mean_Hall_coefficient_1e-10_m3_C": 1.06}, {"percent_of_the_conductivity": 33.8, "part_of_the_mean_Hall_coefficient_1e-10_m3_C": 0.218}, {"percent_of_the_conductivity": 47.3, "part_of_the_mean_Hall_coefficient_1e-10_m3_C": 3.27}]}, "magnetoresistance": {"about": "The rise of the resistivity in a field, in % and to no finer than 0.001, for equal paths. It depends only on the field times the path. A mean is over fields and currents along x, y and z. These values have no lab check.", "transverse_mean": {"r²SCAN": {"100 T nm": 1.8, "1000 T nm": 52.0}, "PBEsol": {"100 T nm": 1.4, "1000 T nm": 46.0}, "LAK": {"100 T nm": 2.0, "1000 T nm": 56.0}, "HSE06": {"100 T nm": 1.7, "1000 T nm": 52.0}, "r²SCAN with spin–orbit coupling": {"100 T nm": 1.7, "1000 T nm": 56.0}}, "longitudinal_mean": {"r²SCAN": {"100 T nm": 0.73, "1000 T nm": 17.0}, "PBEsol": {"100 T nm": 0.61, "1000 T nm": 17.0}, "LAK": {"100 T nm": 0.77, "1000 T nm": 17.0}, "HSE06": {"100 T nm": 0.69, "1000 T nm": 18.0}, "r²SCAN with spin–orbit coupling": {"100 T nm": 0.63, "1000 T nm": 15.0}}, "in_r²SCAN_at_100_T_nm": {"field along x": {"current along x": 0.18, "current along y": 2.8, "current along z": 1.0}, "field along y": {"current along x": 0.24, "current along y": 1.7, "current along z": 1.7}, "field along z": {"current along x": 0.33, "current along y": 5.0, "current along z": 0.34}}}, "Fermi_surface": {"r²SCAN": {"rho_lambda_1e-16_ohm_m2": {"along a": 8.2, "along b": 56.5, "along c": 18.3, "mean": 15.4}, "mean_speed_1e5_m_s": 4.93, "ballistic_conductance_1e15_S_m2": {"(001)": 0.419, "(100)": 0.726, "(010)": 0.222, "(110)": 0.7, "(101)": 0.694, "(011)": 0.364, "(111)": 0.672}}, "PBEsol": {"rho_lambda_1e-16_ohm_m2": {"along a": 8.42, "along b": 50.7, "along c": 17.0, "mean": 15.2}, "mean_speed_1e5_m_s": 4.64, "ballistic_conductance_1e15_S_m2": {"(001)": 0.443, "(100)": 0.715, "(010)": 0.236, "(110)": 0.69, "(101)": 0.688, "(011)": 0.387, "(111)": 0.666}}, "LAK": {"rho_lambda_1e-16_ohm_m2": {"along a": 8.08, "along b": 56.6, "along c": 18.9, "mean": 15.4}, "mean_speed_1e5_m_s": 5.09, "ballistic_conductance_1e15_S_m2": {"(001)": 0.411, "(100)": 0.734, "(010)": 0.22, "(110)": 0.707, "(101)": 0.7, "(011)": 0.357, "(111)": 0.678}}, "HSE06": {"rho_lambda_1e-16_ohm_m2": {"along a": 8.19, "along b": 61.2, "along c": 19.0, "mean": 15.7}, "mean_speed_1e5_m_s": 5.88, "ballistic_conductance_1e15_S_m2": {"(001)": 0.407, "(100)": 0.722, "(010)": 0.21, "(110)": 0.695, "(101)": 0.69, "(011)": 0.352, "(111)": 0.668}}, "r²SCAN with spin–orbit coupling": {"rho_lambda_1e-16_ohm_m2": {"along a": 8.07, "along b": 63.4, "along c": 20.3, "mean": 15.9}, "mean_speed_1e5_m_s": 4.76, "ballistic_conductance_1e15_S_m2": {"(001)": 0.385, "(100)": 0.727, "(010)": 0.207, "(110)": 0.7, "(101)": 0.692, "(011)": 0.336, "(111)": 0.67}}}, "at_0_K": {"Hall_coefficient_1e-10_m3_C": {"r²SCAN": {"equal_mean_free_paths": {"field along a": 16.0, "field along b": 1.02, "field along c": -1.52, "mean": 5.16}, "equal_relaxation_times": {"field along a": 15.1, "field along b": 0.582, "field along c": -2.79, "mean": 4.28}}}, "largest_change_of_a_component_with_finer_meshes_and_sheets_in_r²SCAN": {"equal_mean_free_paths": {"1e-10_m3_C": 0.065, "percent_of_the_largest_component": 0.4}, "equal_relaxation_times": {"1e-10_m3_C": 0.061, "percent_of_the_largest_component": 0.4}}}, "copper_calculated_likewise": {"Hall_coefficient_at_295_K_1e-10_m3_C": {"with_the_phonons'_scattering": {"r²SCAN": -0.399, "PBEsol": -0.389, "RPBE": -0.477}, "equal_mean_free_paths": {"r²SCAN": -0.357, "PBEsol": -0.358, "LAK": -0.35, "HSE06": -0.375}, "equal_relaxation_times": {"r²SCAN": -0.452, "PBEsol": -0.453, "LAK": -0.444, "HSE06": -0.472}}, "transverse_magnetoresistance_at_100_T_nm_percent": {"r²SCAN": 0.027, "PBEsol": 0.027, "LAK": 0.027, "HSE06": 0.028}}, "structure_in_r²SCAN": {"conventional_cell": {"lengths_A": [3.3071, 11.3513, 8.8534], "angles_deg": [90.0, 90.0, 90.0]}, "primitive_vectors_A": [[1.6535, -5.6757, 0.0], [1.6535, 5.6757, 0.0], [0.0, 0.0, 8.8534]], "fractional_sites": [["Hf", 0.9564, 0.0436, 0.25], ["Hf", 0.0436, 0.9564, 0.75], ["Hf", 0.6286, 0.3714, 0.0422], ["Hf", 0.3714, 0.6286, 0.5422], ["Hf", 0.6286, 0.3714, 0.4578], ["Hf", 0.3714, 0.6286, 0.9578], ["Al", 0.2531, 0.7469, 0.25], ["Al", 0.7469, 0.2531, 0.75], ["N", 0.0, 0.0, 0.0], ["N", 0.0, 0.0, 0.5]]}, "notes_on_the_results": {"doubts": ["In HSE06 the program warned of a possible lower state, with a gap or unpaired spins, though true metals can get that warning too. None was searched for.", "In r²SCAN its ρλ differs 6.9-fold between directions, so a polycrystal's Hall coefficient can lie far from this mean."]}, "run_times": ["r²SCAN relaxation of the crystal, with a search for lower electronic states, in our DFT code (10 atoms): 497 s on 32 vCPUs (AMD EPYC 9755).", "r²SCAN Fermi sheets at 295 K, with their orbits in a magnetic field, in our DFT code (10 atoms): 262 s on 16 vCPUs (Intel Xeon).", "r²SCAN Fermi sheets at 0 K, with their orbits in a magnetic field, in our DFT code, 2 runs (10 atoms): 65 to 97 s each on 16 vCPUs (AMD EPYC, Intel Xeon).", "PBEsol Fermi sheets at 295 K, with their orbits in a magnetic field, in our DFT code (10 atoms): 228 s on 16 vCPUs (AMD EPYC 9755).", "LAK Fermi sheets at 295 K, with their orbits in a magnetic field, in our DFT code (10 atoms): 269 s on 16 vCPUs (Intel Xeon).", "HSE06 Fermi sheets at 295 K, with their orbits in a magnetic field, in our DFT code (10 atoms): 382 s on 16 vCPUs (AMD EPYC).", "r²SCAN with spin–orbit coupling Fermi sheets at 295 K, with their orbits in a magnetic field, in our DFT code, in which at least one calculation stopped for want of memory: 577 s on 16 vCPUs (Intel Xeon).", "r²SCAN with spin–orbit coupling Fermi sheets at 295 K, with their orbits in a magnetic field, in our DFT code (10 atoms): 142 s on 16 vCPUs (AMD EPYC).", "r²SCAN with spin–orbit coupling Fermi sheets at 295 K, for the sum over their triangles, in our DFT code (10 atoms): 588 s on 16 vCPUs (Intel Xeon)."]}